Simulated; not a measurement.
{"formula": "La2In2Sn", "space_group": "C2/m", "property": "plasma frequency and Fermi velocity", "method": {"name": "r²SCAN", "program": "The DFT code and BoltzTraP2 26.3.1", "known_error": "In our tests on 28 metals, its plasma frequencies missed the measured ones by 13% in the median and were mostly too high, most of all in the magnets Fe and FeSn, at 1.7 and 2.6 times the measured."}, "notes": ["BoltzTraP2 interpolated the bands from 4424 irreducible k-points. The sums over the Fermi surface are at 300 K, without spin–orbit coupling. The plasma frequency is Drude's, unscreened. All electrons are taken to have one mean free path λ, which isn't calculated. Correlations that make electrons heavier are left out."], "caution": "Some of these results are doubtful; see the notes after them.", "values": {"plasma_frequency_eV": 1.24, "rms_fermi_velocity_1e5_m_per_s": 3.64, "resistivity_times_mean_free_path_1e-16_ohm_m2": 126, "lowest_plasma_frequency_eV": 1.03, "highest_plasma_frequency_eV": 1.43, "resistivity_times_mean_free_path_along_best_axis_1e-16_ohm_m2": 98.6, "resistivity_times_mean_free_path_along_worst_axis_1e-16_ohm_m2": 166}, "structure": {"cell": {"a": 12.212, "b": 4.824, "c": 12.18, "beta": 120.63}, "sites": [["La", "4i", 0.0591, 0, 0.3454], ["La", "4i", 0.1846, 0, 0.0828], ["In", "4i", 0.3664, 0, 0.4443], ["In", "4i", 0.4887, 0, 0.1181], ["Sn", "4i", 0.2358, 0, 0.7062]], "relaxed_in": "r²SCAN", "starting_structure": "a calculated one from the Alexandria database"}, "ground_state": {"method": "r²SCAN", "program": "dft", "energy_above_hull_meV_per_atom": 77, "magnetic_order": "none"}, "notes_on_the_results": {"notes": ["The plasma frequency is 1.43 eV along [101], 1.23 along b and 1.03 along [10−1], with a root mean square of 1.24. On their own k-mesh, these sums have 0.14 states per eV and atom at the Fermi level.", "The resistivity times λ is 98.6 × 10⁻¹⁶ Ω m² along [101], 132 along b and 166 along [10−1], with a harmonic mean of 126.", "In this method it has few carriers, whose number rests on a slight overlap of the bands, so these figures are only rough."]}, "run_times": {"this_property": ["r²SCAN single point with band energies, 10 runs (10 atoms, 160 k-points): from 18 s (bands at 85 k-points) to 2.3 min (bands at 2,212 k-points) on 16 vCPUs (Intel Xeon), summing to 10 min.", "BoltzTraP2, band interpolation and Boltzmann transport, 4 runs (10 atoms): from 2 s (4 bands, 85 irreducible k-points) to 9 s (6 bands, 1,564 irreducible k-points) on 4 vCPUs (AMD EPYC), summing to 16 s.", "BoltzTraP2, band interpolation and Boltzmann transport (10 atoms, 6 bands, 4,424 irreducible k-points): 38 s on 32 vCPUs (AMD EPYC).", "Together these used 3.1 vCPU-hours."]}}